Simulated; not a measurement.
{"formula": "Mn4Ir7Ge6", "space_group": "Im-3m", "property": "orbital make-up of the electronic states", "method": {"name": "r²SCAN, with Löwdin's projections of the states", "program": "our DFT code", "known_error": "In our tests on 61 crystals, our DFT code and VASP agreed within 0.05 eV on a centre and 1 point on a share nine times in ten, but another choice of orbitals often changes a share by 10 to 60% of itself, and typically moves a centre by 0.1 eV, or by 0.3 for an early metal's d and 0.7 for a metal's p."}, "notes": ["Our DFT code projects the states on free atoms' orbitals, made orthogonal by Löwdin's method, and our own script averages over energy, so counts and shares are approximate.", "A shell's centre is the mean energy of the middle 80% of its filled states, over all its element's atoms, and its marks are the means around their 10% and 90% points. Its count includes its share of the bonds, so a formally empty shell has one too.", "Energies are from the Fermi level, and states are counted down to −12 eV, or −17 for Ge 4s and Ge 4p. A shell may have gaps between its marks, so its centre is a mean and needn't be a level. Weight in a distant band can pull a mark far out, and the centre too.", "Densities of states are of both spins, and are converged to about 5%, except beside narrow peaks and in dips. Those at the Fermi level are averaged over about 0.1 eV, so beside a steep edge they take in its tail.", "The rest of the states lies in shells that aren't named, such as most elements' outer s, or in no orbital, as between the atoms. Most metals' empty p shells aren't projected on, so their neighbours' counts and shares take in part of that weight.", "These states are calculated without spin–orbit coupling, which would split Ir 5d.", "The remaining notes are on the crystal's structure and ground state.", "r²SCAN can give a metal moments that are too large, or that the real one lacks, and can choose the wrong order."], "caution": "The crystal's structure or ground state is in some doubt; see the notes after the results.", "structure": {"cell": {"a": 8.036}, "sites": [["Mn", "8c", 0.25, 0.25, 0.25], ["Ir", "2a", 0, 0, 0], ["Ir", "12d", 0.25, 0, 0.5], ["Ge", "12e", 0.3068, 0, 0]], "relaxed_in": "r²SCAN", "starting_structure": "a calculated one from the Materials Project"}, "values": {"filled_shells": {"Mn 3d": {"electrons_per_atom": 5.4, "centre_eV": -3.37, "lower_mark_eV": -4.9, "upper_mark_eV": -1.5}, "Ir 5d": {"electrons_per_atom": 8.1, "centre_eV": -3.12, "lower_mark_eV": -5.8, "upper_mark_eV": -0.8}, "Ge 4s": {"electrons_per_atom": 1.5, "centre_eV": -9.37, "lower_mark_eV": -11.5, "upper_mark_eV": -3.3}, "Ge 4p": {"electrons_per_atom": 3.0, "centre_eV": -4.2, "lower_mark_eV": -7.3, "upper_mark_eV": -1.0}}, "states_at_the_fermi_level_per_eV_per_atom": 0.32, "mean_states_per_eV_per_atom_in_ranges_from_the_fermi_level": {"−1.5 to 0 eV": 0.71, "−0.3 to 0 eV": 0.29, "0 to 0.3 eV": 0.46, "0 to 1.5 eV": 0.29}, "shares_at_the_fermi_level_percent": {"Ir 5d": 48, "Ge 4p": 24, "Mn 3d": 11, "Ge 4s": 3, "the rest": 15}, "states_at_the_fermi_level_per_eV_per_atom_of_its_element": {"Mn 3d": 0.15, "Ir 5d": 0.37, "Ge 4s": 0.025, "Ge 4p": 0.22}}, "ground_state": {"method": "r²SCAN", "program": "our DFT code", "energy_above_hull_meV_per_atom": 43, "magnetic_order": "ferromagnetic", "kind_of_order_is_decided_in_this_method": false}, "notes_on_the_results": {"notes": ["Within 1.5 eV of the Fermi level the density of states, per eV and atom and averaged over about 0.1 eV, is highest (1.02) at −0.60 eV. Within 1.5 eV of the Fermi level it is lowest (0.11) at +0.80 eV.", "The remaining notes are on the crystal's structure and ground state.", "The magnetic order is undecided, since the lowest states are too close to rank with confidence."]}, "run_times": {"this_property": ["Our DFT code, r²SCAN single point with density of states (17 atoms, 6×6×6 k-mesh, 12×12×12 k-mesh for the density of states, spin-polarised): 28 s on 16 vCPUs (AMD EPYC)."]}}